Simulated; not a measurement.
{"formula": "KCN", "space_group": "Pmmn", "property": "a structure, formation energy and energy above competing phases from up to four learned potentials", "method": {"name": "a look by learned potentials, starting from the crystal as relaxed in r²SCAN", "program": "UPET 0.3.1; MACE 0.3.16; ASE 3.30", "run_in": "the learned potential PET-MAD", "as_run": ["Learned potentials relaxed the crystal again, with its symmetry kept, so the structure and all values here come from their relaxations and not from DFT's. They give no moments and no gap. This is PET-MAD's structure."], "in_general": "Up to four learned potentials, and not DFT, relax the crystal, its elements and its likeliest competing phases: PET-MAD 1.6 and PET-OMATPES, which learned r²SCAN, and PET-OMat and MACE-MPA-0, which learned PBE. The first that suits it gives the values. None has dispersion or tells magnetic orders apart. For nine in ten dense, nonmagnetic crystals, volume was within 1% of r²SCAN's, and energy above competing phases within 25 meV per atom. ASE relaxes each structure, and our own scripts compare their energies. A gas is taken as a solid, with a fixed correction to r²SCAN's gas in the potentials that learned that functional.", "caveats": ["At room temperature it is cubic, with its CN ions oriented at random. This is the ordered orthorhombic form that it takes when cold."]}, "notes": ["potential | learned from | space group | volume (Å³ per atom) | formation energy (eV per atom) | height above the lowest mixture (meV per atom) | height above the formula's lowest other listed structure (meV per atom)", "Fixed settings of the potentials' relaxations of a crystal and its competing phases, unless a run says otherwise: BFGS moves the atoms and the cell together, in steps of up to 0.15 Å, until the forces are under 0.003 eV/Å or ten energies in a row lie within 0.04 meV per atom. It stops after 300 steps, or fewer in a cell of over 20 atoms, and has then settled only if its energy moved by under 2 meV per atom in the last fifth of those steps."], "caution": "Some of these results are doubtful; see the notes after them.", "structure": {"origin_choice": 2, "cell": {"a": 4.203, "b": 6.08, "c": 5.298}, "sites": [["K", "2a", 0.25, 0.25, 0.2239], ["C", "2b", 0.25, 0.75, 0.3604], ["N", "2b", 0.25, 0.75, 0.1397]], "relaxed_in": "r²SCAN", "starting_structure": "a calculated one from the Materials Cloud three-dimensional crystals database, as copied in the data set Massive Atomic Diversity"}, "values": {"volume_in_a_learned_potential_at_its_own_relaxed_structure_in_Å³_per_atom": 22.82, "formation_energy_in_a_learned_potential_at_its_own_relaxed_structures_in_eV_per_atom": -0.388, "energy_above_competing_phases_in_a_learned_potential_at_its_own_relaxed_structures_in_meV_per_atom": 107}, "notes_on_the_results": {"notes": ["Learned potentials relaxed the crystal again, with its symmetry kept, so the structure and all values here come from their relaxations and not from DFT's. They give no moments and no gap. This is PET-MAD's structure.", "Relaxed KCN: space group Pmmn, 6 atoms in the primitive cell, 22.82 Å³ per atom, 1.58 g/cm³", "{\"group\": \"Pmmn\", \"origin\": 2, \"cell\": {\"a\": 4.239, \"b\": 6.117, \"c\": 5.282}, \"sites\": [[\"K\", \"2a\", 0.25, 0.25, 0.2312], [\"C\", \"2b\", 0.25, 0.75, 0.3521], [\"N\", \"2b\", 0.25, 0.75, 0.1309]]}", "Neighbours: K has 4 N (2 at 2.85 and 2 at 3.10 Å) and 4 C (2 at 3.06 and 2 at 3.12 Å) [2 more C at 3.74 Å]. C has 1 N at 1.17 Å and 4 K (2 at 3.06 and 2 at 3.12 Å). N has 1 C at 1.17 Å and 4 K (2 at 2.85 and 2 at 3.10 Å).", "PET-MAD | r²SCAN | Pmmn | 22.82 | −0.388 | 107 | 1", "PET-OMATPES | r²SCAN | Pmmn | 22.65 | −0.393 | 128 | −1", "PET-OMat | PBE | Pmmn | 23.62 | −0.285 | 123 | 7", "MACE-MPA-0 | PBE | Pmmn | 23.05 | −0.230 | 173 | 16", "Each potential's energies are on its own scale. It relaxed the elements too, and the listed phases that were likeliest to compete: 2 compounds of other formulas and 4 other structures of this formula. In PET-MAD the energy above these competing phases is 107 meV per atom, which is the height above the mixture. The crystal lies within 5 meV per atom of the lowest other listed structure in that potential, which counts as a tie.", "In PET-MAD, PET-OMATPES and PET-OMat, the lowest mixture is 83% K₂CN₂ (from the Materials Project, space group C2/m) and 17% elemental C (space group P6_3/mmc), by atoms. In MACE-MPA-0, it is 83% K₂CN₂ (structure by analogy, space group C2/m) and 17% elemental C (space group P6_3/mmc), by atoms. In PET-MAD and PET-OMATPES, the formula's lowest other listed structure is KCN (from the Materials Project, space group Imm2). In PET-OMat, it is KCN (from the Materials Project, space group Cm). In MACE-MPA-0, it is KCN (from the Materials Project, space group Cc).", "The two that learned PBE differ by over 40 meV per atom in a height, although their atoms are arranged alike, so at least one of them is far off here.", "Relaxing the crystal took 17 steps in PET-MAD, 19 steps in PET-OMATPES (from PET-MAD's result), 19 steps in PET-OMat and 25 steps in MACE-MPA-0."]}, "run_times": {"this_calculation": ["The learned potentials MACE-MPA-0, PET-MAD, PET-OMat and PET-OMATPES, relaxation in each, 11 runs: from 19 s (6 atoms) to 42 s (15 atoms) on 4 vCPUs, summing to 5.2 min."]}}